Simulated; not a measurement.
{"formula": "Sr5Ca3", "space_group": "Cmmm", "property": "magnetic moments under pressure", "method": {"name": "r²SCAN, from cells of slightly less and more volume with the shape and atoms relaxed, at 0 K", "program": "dft", "known_error": "In our tests of r²SCAN on three strongly magnetic metals, the net moment's fall with pressure was within 12% of the measured one in two of them, but three times too small in YFe₂, and in 29 crystals whose d ln m/d ln V was 1 or more, another meta-GGA found no magnetic order in half, and typically differed by a factor of two in the rest."}, "caution": "Some of these results are doubtful; see the notes after them.", "structure": {"cell": {"a": 11.775, "b": 11.86, "c": 5.883}, "sites": [["Sr", "2a", 0, 0, 0], ["Sr", "4e", 0.25, 0.25, 0], ["Sr", "4h", 0.2551, 0, 0.5], ["Ca", "2b", 0.5, 0, 0], ["Ca", "4j", 0, 0.2534, 0.5]], "relaxed_in": "r²SCAN", "starting_structure": "a calculated one from the Alexandria database"}, "values": {"log_moment_slope_with_log_volume": 4.02, "hydrostatic_bulk_modulus_GPa": 13.5}, "ground_state": {"method": "r²SCAN", "program": "dft", "energy_above_hull_meV_per_atom": 28, "magnetic_order": "ferromagnetic", "kind_of_order_is_decided_in_this_method": false}, "notes_on_the_results": {"notes": ["With 2% less and more volume (steps of 0.02 in ln V), and the shape and atoms relaxed, in the same magnetic order, the pressure changes by +0.28 and −0.26 GPa, which is a bulk modulus of 13.5 GPa. Each 1% of volume changes a by 0.31%, b by 0.34% and c by 0.35%.", "The integral of the spin density's size, which is 0.17 μB per atom, changes by −7.46% when squeezed and by +8.62% when stretched, so d ln m/d ln V is 4.02. The net moment changes by −0.077 and +0.080 μB per formula unit.", "Its elastic constants didn't settle whether the structure is mechanically stable, and these results are for it with its symmetry kept.", "The remaining notes are on the crystal's structure and ground state.", "The magnetic order is undecided, since a rougher run with opposed spins, which are slight within the atomic spheres, ended near or below parallel spins and wasn't followed up. DFT often gives a metal weak moments that the real one lacks, so this one's may not be real."]}, "run_times": {"this_property": ["r²SCAN relaxation in a fixed cell, 6 runs (8 atoms, 216 k-points, spin-polarised): from 30 s (1 step) to 46 s (2 steps) on 16 vCPUs (AMD EPYC), summing to 3.7 min."]}}